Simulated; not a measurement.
{"material": "amorphous Hf₀.₉P₀.₁O₂.₀₅ on monolayer MoS₂", "family": "amorphous insulators on monolayer channels", "design": {"channel": "MoS2", "host": "Hf", "guest": "P", "share": 0.1, "nitrogen": 0}, "what": "one cell of amorphous Hf₀.₉P₀.₁O₂.₀₅", "formula": "Hf32O74P4", "method": "Quenched from the melt with the learned potential PET-MAD, which also gave the vibrations, and relaxed with its cell in r²SCAN (our DFT code). The gap with vibrations is from one snapshot, so its difference from the gap at rest is noisy. A gap is at Γ. It passes over one filled level for every 20 anions, and up to as many empty ones that are spread over fewer than ten atoms. The optical permittivity is from r²SCAN in VASP.", "check_against_measurements": {"summary": "This method failed its check, against 20 barriers for holes by photoemission on MoS₂ and WS₂ of one or more layers. A change of insulator was 1.31 eV off (root mean square), where 0.5 was allowed and predicting no change gives 1.28. The values were 1.0 eV off, and the worst, one each of TiO₂ and ZnO, 2.5 eV. Three changes of channel on silica were 0.95 eV off, against 0.57. Six conduction edges by internal photoemission were from 0.4 eV too low to 1.4 eV too high. These figures are from before hydrogen was tethered to the anions in the melt. The channel's gap, which the barrier for electrons subtracts, is unchecked, as are the density, the permittivity and the bonds.", "properties": {}}, "caveats": ["By our own rule, a cell is partly crystallised if its cations' strongest Bragg peak is over half a perfect crystal's. Glassy ones have 0.15 to 0.4 of it, and some lie between.", "The hybrid's gaps of these glasses can miss those of real films by about 2 eV either way. Silica's is 9.9 eV against a measured 8.9 (Afanas'ev and Stesmans, 2000)."], "quench_ps": 14.4, "partly_crystallised": false, "density_g_cm3": 7.785, "optical_permittivity_zz": 3.699, "gap_ev": {"r2scan": 4.635, "hse06": 5.742, "dielectric_dependent_pbe0": 6.705, "dielectric_dependent_pbe0_with_vibrations": 6.646}, "cations": {"Hf": {"anions_around": 6.375, "median_bond_angstrom": 2.109}, "P": {"anions_around": 4.0, "median_bond_angstrom": 1.54}}, "largest_force_left_ev_angstrom": 0.02, "structure_from_learned_potential": {"lattice_angstrom": [[11.493, 0.0, 0.0], [0.0, 11.493, 0.0], [0.0, 0.0, 11.493]], "sites_fractional": [["P", 0.5964, 0.4358, 0.9029], ["O", 0.341, 0.3705, 0.1087], ["O", 0.2216, 0.4308, 0.4123], ["Hf", 0.5212, 0.718, 0.9453], ["Hf", 0.9972, 0.9005, 0.5224], ["P", 0.4223, 0.7718, 0.7186], ["O", 0.0455, 0.4184, 0.9784], ["Hf", 0.8329, 0.4666, 0.5253], ["Hf", 0.1979, 0.3057, 0.2758], ["O", 0.0838, 0.5508, 0.7775], ["Hf", 0.0409, 0.5047, 0.3279], ["O", 0.9962, 0.7868, 0.6426], ["O", 0.2356, 0.7149, 0.1626], ["Hf", 0.2131, 0.3501, 0.9562], ["Hf", 0.2392, 0.0523, 0.3785], ["Hf", 0.2316, 0.3327, 0.5646], ["O", 0.1568, 0.9945, 0.9016], ["O", 0.5948, 1.0, 0.2961], ["Hf", 0.3194, 0.6021, 0.4616], ["O", 0.0137, 0.4764, 0.5055], ["O", 0.3295, 0.1787, 0.2689], ["O", 0.1429, 0.9048, 0.4108], ["O", 0.5085, 0.8218, 0.1829], ["Hf", 0.0211, 0.6211, 0.6215], ["O", 0.1962, 0.6376, 0.6088], ["O", 0.9062, 0.6778, 0.9099], ["Hf", 0.9468, 0.1717, 0.5749], ["O", 0.8704, 0.3352, 0.8588], ["O", 0.0913, 0.2562, 0.6476], ["O", 0.5513, 0.1773, 0.0698], ["O", 0.1927, 0.2127, 0.4403], ["O", 0.8378, 0.507, 0.0383], ["O", 0.5902, 0.5679, 0.8914], ["O", 0.7049, 0.6104, 0.1976], ["P", 0.6021, 0.101, 0.9718], ["Hf", 0.5157, 0.1642, 0.5278], ["O", 0.461, 0.6253, 0.089], ["O", 0.4767, 0.3309, 0.4398], ["O", 0.3355, 0.4814, 0.6016], ["O", 0.3456, 0.8797, 0.7419], ["Hf", 0.0943, 0.7803, 0.2787], ["O", 0.2626, 0.3609, 0.7766], ["O", 0.6668, 0.4267, 0.4975], ["O", 0.1435, 0.9054, 0.1545], ["O", 0.6448, 0.9898, 0.0274], ["Hf", 0.8141, 0.6833, 0.0525], ["O", 0.2895, 0.1042, 0.7518], ["O", 0.3189, 0.0302, 0.0663], ["O", 0.8057, 0.0344, 0.2482], ["O", 0.6695, 0.7677, 0.0135], ["Hf", 0.2984, 0.552, 0.1234], ["O", 0.5781, 0.2038, 0.6923], ["O", 0.9772, 0.6475, 0.2335], ["Hf", 0.3347, 0.9885, 0.8823], ["O", 0.9618, 0.1108, 0.0684], ["O", 0.4194, 0.7346, 0.5933], ["Hf", 0.7341, 0.0539, 0.4122], ["O", 0.1585, 0.4712, 0.1981], ["O", 0.8317, 0.3044, 0.608], ["O", 0.1543, 0.6511, 0.3821], ["O", 0.5134, 0.552, 0.4323], ["O", 0.3875, 0.0418, 0.4775], ["O", 0.6776, 0.3975, 0.8057], ["Hf", 0.3341, 0.8585, 0.1395], ["O", 0.8791, 0.5275, 0.6935], ["O", 0.5965, 0.9938, 0.5175], ["O", 0.0976, 0.1029, 0.2609], ["O", 0.0753, 0.0374, 0.6057], ["O", 0.176, 0.2332, 0.101], ["Hf", 0.9482, 0.2759, 0.9939], ["Hf", 0.8194, 0.6911, 0.3328], ["Hf", 0.383, 0.2018, 0.1069], ["Hf", 0.9314, 0.5141, 0.8644], ["O", 0.5015, 0.0766, 0.8817], ["O", 0.3908, 0.8411, 0.971], ["Hf", 0.5208, 0.6546, 0.2643], ["P", 0.5625, 0.4273, 0.4147], ["O", 0.9423, 0.8191, 0.3731], ["Hf", 0.9311, 0.1663, 0.2474], ["O", 0.3724, 0.2442, 0.609], ["Hf", 0.2607, 0.544, 0.7536], ["O", 0.6029, 0.4207, 0.2853], ["O", 0.8826, 0.1795, 0.4108], ["O", 0.8968, 0.1331, 0.7378], ["Hf", 0.6791, 0.9006, 0.1775], ["O", 0.3749, 0.6701, 0.8009], ["O", 0.3701, 0.5565, 0.2824], ["Hf", 0.4147, 0.2415, 0.7785], ["O", 0.4783, 0.3795, 0.8742], ["O", 0.5409, 0.7923, 0.778], ["O", 0.6613, 0.7794, 0.3416], ["O", 0.0257, 0.3243, 0.2932], ["O", 0.6317, 0.4034, 0.028], ["O", 0.829, 0.8076, 0.1736], ["O", 0.4162, 0.7444, 0.3791], ["Hf", 0.4881, 0.9078, 0.4001], ["O", 0.2611, 0.5203, 0.9449], ["O", 0.8525, 0.6425, 0.4983], ["O", 0.3479, 0.9465, 0.288], ["Hf", 0.7417, 0.4344, 0.1702], ["Hf", 0.1169, 0.1115, 0.7625], ["Hf", 0.7547, 0.2433, 0.7557], ["O", 0.3312, 0.2113, 0.9365], ["O", 0.8489, 0.488, 0.3315], ["O", 0.8456, 0.291, 0.1458], ["O", 0.8587, 0.004, 0.5326], ["O", 0.0878, 0.216, 0.8979], ["O", 0.7002, 0.163, 0.9095], ["O", 0.6565, 0.1984, 0.4381], ["Hf", 0.1268, 0.0589, 0.0739]]}, "structure_after_r2scan": {"lattice_angstrom": [[11.246, -0.435, 0.069], [-0.435, 11.718, 0.059], [0.069, 0.059, 11.379]], "sites_fractional": [["P", 0.5899, 0.4688, 0.8925], ["O", 0.3301, 0.3812, 0.1213], ["O", 0.2259, 0.4278, 0.403], ["Hf", 0.521, 0.7441, 0.9629], ["Hf", 0.9803, 0.8885, 0.5218], ["P", 0.449, 0.806, 0.7289], ["O", 0.0329, 0.3956, 0.9761], ["Hf", 0.8473, 0.4473, 0.5469], ["Hf", 0.1961, 0.3069, 0.2702], ["O", 0.0993, 0.5481, 0.7602], ["Hf", 0.0305, 0.4951, 0.3268], ["O", 0.9958, 0.7628, 0.626], ["O", 0.2439, 0.7225, 0.1722], ["Hf", 0.2026, 0.3498, 0.9582], ["Hf", 0.2333, 0.0585, 0.3719], ["Hf", 0.2016, 0.3337, 0.5599], ["O", 0.168, 0.9943, 0.908], ["O", 0.5948, 0.9412, 0.333], ["Hf", 0.3234, 0.5874, 0.452], ["O", 0.0317, 0.4388, 0.5189], ["O", 0.3308, 0.1865, 0.2687], ["O", 0.1337, 0.9108, 0.4214], ["O", 0.5108, 0.813, 0.1595], ["Hf", 0.0564, 0.6172, 0.5939], ["O", 0.2348, 0.6546, 0.6091], ["O", 0.9198, 0.6681, 0.9013], ["Hf", 0.9211, 0.1426, 0.5955], ["O", 0.8731, 0.3356, 0.8341], ["O", 0.0745, 0.2319, 0.6542], ["O", 0.5673, 0.1899, 0.1008], ["O", 0.1815, 0.2109, 0.437], ["O", 0.8248, 0.4954, 0.0128], ["O", 0.6276, 0.5997, 0.9054], ["O", 0.6945, 0.5928, 0.1699], ["P", 0.6214, 0.1137, 0.0071], ["Hf", 0.4977, 0.1725, 0.5289], ["O", 0.4591, 0.619, 0.077], ["O", 0.4811, 0.3379, 0.4556], ["O", 0.3301, 0.4768, 0.5999], ["O", 0.3616, 0.8992, 0.7474], ["Hf", 0.1015, 0.7771, 0.2884], ["O", 0.2429, 0.3658, 0.7776], ["O", 0.6848, 0.4399, 0.4792], ["O", 0.1486, 0.9094, 0.165], ["O", 0.6655, 0.0108, 0.066], ["Hf", 0.7923, 0.6709, 0.018], ["O", 0.3079, 0.1169, 0.7642], ["O", 0.3281, 0.0474, 0.0724], ["O", 0.8032, 0.0163, 0.2624], ["O", 0.6806, 0.7981, 0.0101], ["Hf", 0.2876, 0.5604, 0.1197], ["O", 0.5569, 0.2254, 0.6944], ["O", 0.9999, 0.6446, 0.227], ["Hf", 0.3542, 0.0031, 0.891], ["O", 0.9532, 0.1011, 0.0733], ["O", 0.4673, 0.791, 0.5984], ["Hf", 0.714, 0.0468, 0.4226], ["O", 0.1456, 0.4703, 0.1938], ["O", 0.8155, 0.2859, 0.6063], ["O", 0.1476, 0.6422, 0.4046], ["O", 0.5223, 0.5484, 0.4185], ["O", 0.3645, 0.0483, 0.4919], ["O", 0.6728, 0.4133, 0.8064], ["Hf", 0.3368, 0.8749, 0.1469], ["O", 0.8866, 0.5316, 0.6873], ["O", 0.5768, 0.013, 0.5457], ["O", 0.0899, 0.1035, 0.2592], ["O", 0.0475, 0.0162, 0.6356], ["O", 0.1828, 0.2259, 0.0958], ["Hf", 0.9204, 0.2491, 0.9757], ["Hf", 0.8302, 0.6634, 0.3008], ["Hf", 0.3931, 0.2243, 0.1071], ["Hf", 0.9427, 0.5076, 0.8594], ["O", 0.5257, 0.0813, 0.9145], ["O", 0.3841, 0.8521, 0.9748], ["Hf", 0.5238, 0.656, 0.2535], ["P", 0.5706, 0.4283, 0.4068], ["O", 0.938, 0.8031, 0.3692], ["Hf", 0.9234, 0.164, 0.2511], ["O", 0.3442, 0.2514, 0.6033], ["Hf", 0.2799, 0.5509, 0.7542], ["O", 0.5965, 0.4048, 0.2764], ["O", 0.8754, 0.165, 0.4217], ["O", 0.8331, 0.1171, 0.7444], ["Hf", 0.6992, 0.8829, 0.1873], ["O", 0.3983, 0.6907, 0.7934], ["O", 0.3659, 0.5592, 0.2758], ["Hf", 0.4017, 0.2851, 0.7647], ["O", 0.4648, 0.452, 0.8326], ["O", 0.5612, 0.8321, 0.8009], ["O", 0.6781, 0.747, 0.3189], ["O", 0.0197, 0.3164, 0.295], ["O", 0.5907, 0.4099, 0.0135], ["O", 0.8415, 0.7795, 0.154], ["O", 0.421, 0.7373, 0.3859], ["Hf", 0.4614, 0.9029, 0.4481], ["O", 0.253, 0.5219, 0.9445], ["O", 0.9095, 0.5938, 0.4541], ["O", 0.3494, 0.9413, 0.3059], ["Hf", 0.7341, 0.4196, 0.1507], ["Hf", 0.1326, 0.1023, 0.7658], ["Hf", 0.7309, 0.2479, 0.7602], ["O", 0.3556, 0.247, 0.9348], ["O", 0.8503, 0.4765, 0.2786], ["O", 0.8385, 0.2784, 0.1367], ["O", 0.8382, 0.9814, 0.5361], ["O", 0.0789, 0.1975, 0.8984], ["O", 0.7238, 0.1857, 0.9416], ["O", 0.6324, 0.1873, 0.4144], ["Hf", 0.121, 0.0579, 0.0745]]}, "run_times": ["r²SCAN and HSE06 on the channel in our DFT code, 2 runs (3 to 12 atoms): 8 to 30 s each on 16 vCPUs (AMD EPYC, Intel Xeon).", "melt, quench and vibrations of the glass with PET-MAD, 6 runs (110 atoms): 2,249 to 2,726 s each on 4 vCPUs (AMD EPYC).", "r²SCAN relaxation of the glass in our DFT code, 6 runs (110 atoms): 255 to 842 s each on 16 vCPUs (AMD EPYC).", "levels of the glass in our DFT code, once with HSE06 and twice with dielectric-dependent PBE0, 6 runs (110 atoms): 584 to 987 s each on 16 vCPUs (AMD EPYC, Intel Xeon).", "melt and quench of the film with PET-MAD, 16 runs (125 atoms): 1,835 to 2,173 s each on 4 vCPUs (AMD EPYC).", "relaxation of the sheet on the film with PET-MAD and D3, 16 runs (161 atoms): 470 to 1,150 s each on 4 vCPUs (AMD EPYC).", "r²SCAN+rVV10 relaxation of the stack in our DFT code, 16 runs (161 atoms): 101 to 200 s each on 16 vCPUs (AMD EPYC, Intel Xeon)."]}